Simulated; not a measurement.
{"subject": "A step of wet etching: the Si–O bond of Si(OH)F₂–OSiH₃, attacked in water by water, with 1 further water molecule", "context": "The cluster is a free molecule that stands for one site of SiO₂, with no lattice to hold it. The etchant is met in rinses and every aqueous bath. Clusters and etchants are crossed systematically, so this needn't be a workable etch, and one step's rate isn't a film's etch rate.", "cluster_smiles": "O[Si:1](F)(F)[O:2][SiH3]", "etchant_smiles": "[OH2:3]", "numbered_atoms": "1 is the centre, 2 leaves it, and 3 or an atom like it attacks. Protons on N, O, S and halogens are free to move, so the names are of the starting forms.", "total_charge": 0, "method": {"search": "A learned potential (OrbMol-v2), with a correction for the solvent that we fitted to DFT, searched at random for the complexes, intermediates and saddles, with protons passing directly or by way of the other molecules. It kept only paths on which the named etchant breaks the named bond, though a water may bind the centre too, and which leave the cluster's other bonds whole. So an attack by another of the molecules, on another bond or on a capping group may be faster. Most of that search ran on a quicker network that we taught to copy the potential, which then refined the lowest. All structures are closed shells, so no path by way of radicals, or of the solid's own electrons and holes, was searched.", "structures_and_vibrations": "B3LYP-D4 in PySCF, in a C-PCM continuum of water with SMD's radii (but at least 2 Å for metals), then converged the lowest candidates, followed each saddle downhill to both its ends by relaxations in short steps, and gave the vibrations, by differences of its forces. Its basis is def2-SVP on H to F, and def2-TZVP on heavier atoms without the main groups' f functions, with diffuse functions on N, chalcogens and halogens. Every structure, vibration and energy here is from DFT or beyond. ", "energies": "Final energies are single points by PySCF, in the def2-TZVPD basis with density fitting, in SMD's continuum of water at 25 °C, with SMD18's radii for Br and I and at least 2 Å for each metal. Elements past Kr have def2's scalar-relativistic core potentials, and there is no other relativity, no spin–orbit coupling and no counterpoise correction. The second continuum is C-PCM, with 1.2 times the van der Waals radii (1.32 Å for H, and at least 2.4 Å for metals) and no surface tensions. The values in a vacuum are on the same structures. There most ions with two or more negative charges don't bind their last electrons, which only the basis holds in. CCSD(T) is a composite estimate of its basis limit in a vacuum, with ωB97M-V's solvation energy added: Hartree–Fock in quadruple zeta, MP2's correlation extrapolated from triple and quadruple zeta (both by PySCF), and Psi4's DLPNO-CCSD(T) less its local MP2 in triple zeta, with its normal cut-offs, but for a tight one on pairs and looser ones on triples. The bases are jun-cc-pV(n+d)Z for H, B to F and Al to Cl, cc-pwCVnZ for the d block, and aug-cc-pwCVnZ less its highest diffuse shell for the heavier p block, with core potentials from Cu on. The d block's outer cores and the heavier p block's d shells are correlated, and other cores are frozen. On 14 small reactions of ours, the local approximation was 0.014 eV (0.6% of their mean size) from canonical CCSD(T) on average, and at most 0.04 eV (3%), and bound every complex a little too weakly.", "charges_and_bond_orders": "Charges, Wiberg's bond orders (both in intrinsic atomic orbitals) and frontier levels are ωB97M-V's in SMD. Atoms are numbered by their lines in that point's own structure, and angles are in degrees.", "free_energies": "A free energy adds to each method's energy the zero-point and thermal terms of a rigid rotor and harmonic oscillator, with Grimme's free-rotor entropy for soft modes, at 1 mol/L. Each state is the lowest arrangement that was found for it, with no symmetry number or entropy of conformers, so values are for one bond. Changes of conformer and of hydrogen bonds, the moves of protons away from an intermediate's centre or within the reactants' and products' complexes, and a metal's uptake of water are all taken to be fast.", "barriers_and_rates": "The barrier is the largest rise in free energy along the path, from the separate reactants, their complex, or any intermediate that is reached before that rise's top. B3LYP-D4, with estimated thermal terms, judges which minima off the path are so reached. But where such a minimum seemed deep enough to raise the barrier, and its way in lay within about 30 kJ/mol of that top, ωB97M-V at 25 °C settles it for all methods. Every method's barrier is along the path that is lowest by ωB97M-V, which needn't be its own lowest. Rates are Eyring's, with no tunnelling or recrossing. The continuum is that of pure water at 25 °C at every temperature, which is a rough stand-in for a hot or concentrated bath, and its own entropy is counted in the energy. Bringing molecules together costs a gas's entropy here, so a barrier from the separate reactants probably grows too fast with temperature, by roughly 15 kJ/mol in 100 K, and these rates give no reliable activation energy."}, "known_errors": "These calculations missed their check against measurements, in every method. On 31 measured rates of molecules in water, ωB97M-V's barriers are 13 kJ/mol (17%) off on average, which is over a hundredfold in rate. It orders 49 of 53 clearly different pairs of molecules' rates rightly, but its differences are about as far off as the measured ones are large. Against 19 etch rates of Si, Ge and their compounds, each taken as one site's barrier, it's 27 kJ/mol (30%) off, and orders only 16 of 21 clear pairs rightly, so it doesn't predict selectivities. Its 22 activation energies are 30 kJ/mol (51%) too low on average. No molecule tested an oxidation, fluoride's attack on Si, or any bond of Si or Ge but Si–O, and nothing tested HfO₂, ZrO₂, a low-k film or any III–V compound but AlN. For Si–O bonds, ωB97M-V's barriers are 13 kJ/mol (19%) too high on average for four methylsiloxanes with H₃O⁺ and OH⁻, but 30 (30%) too low against six etch rates of silica. In our own tests, three new searches in place of the one, with an earlier and less thorough way of following them up, moved 102 barriers by 4 kJ/mol (6%) on average, 13 of them by over 10, and by at most 26. Converging and vibrating the structures again in a triple-zeta basis on every atom moved 21 smaller cases' barriers by 1.2 kJ/mol (1.4%) on average, and by at most 4. The forces leave out the grid's response. Adding it, on a finer grid, moved 34 structures' free energies by 0.3 kJ/mol on average (0.4% of a typical barrier), and by at most 3.", "separate_reactants": {"about": "The zero of every level is the cluster alone at 1 mol/L, and the etchant together with its waters at 27.7 mol/L, which is pure water's 55.3 shared among such clusters, each in the continuum.", "cluster": {"centre": "Si2", "centre's_charge": 2.09, "centre's_neighbours": [{"atoms": "Si2–O5", "group": "O(Si), which leaves", "length_ang": 1.585, "bond_order": 0.78, "charge": -1.02, "hydrogen_bonds_accepted": 0}, {"atoms": "Si2–O1", "group": "OH", "length_ang": 1.609, "bond_order": 0.79, "charge": -0.91, "hydrogen_bonds_accepted": 0, "angle_from_the_leaving_atom": 111}, {"atoms": "Si2–F3", "group": "F", "length_ang": 1.598, "bond_order": 0.64, "charge": -0.58, "hydrogen_bonds_accepted": 0, "angle_from_the_leaving_atom": 110}, {"atoms": "Si2–F4", "group": "F", "length_ang": 1.598, "bond_order": 0.64, "charge": -0.58, "hydrogen_bonds_accepted": 0, "angle_from_the_leaving_atom": 110}], "highest_filled_eV": -11.554, "lowest_empty_eV": 0.622, "imaginary_modes_counted_as_real_per_cm": ["61i"]}, "etchant_with_its_waters": {"molecules": "2 H₂O", "highest_filled_eV": -11.431}}, "mechanism": "associative: the centre takes a new group, and the bond breaks afterwards", "lowest_path_found": [{"point": "the reactants' complex", "molecules": "Si₂H₄O₂F₂ + 2 H₂O", "free_energy_at_25_C_kJ_per_mol": {"ωB97M-V": 9.4, "PBE0-D3(BJ)": 6.0, "r²SCAN-D4": 3.6, "LC-ωPBE-D3(BJ)": 10.3, "CCSD(T)": 12.5, "ωB97M-V in C-PCM": 7.6}, "energy_without_thermal_terms_by_ωB97M-V_kJ_per_mol": -31.7, "centre": "Si2", "centre's_charge": 2.06, "centre's_neighbours": [{"atoms": "Si2–O5", "group": "O(Si), which leaves", "length_ang": 1.595, "bond_order": 0.76, "charge": -1.02, "hydrogen_bonds_accepted": 0}, {"atoms": "Si2–O1", "group": "OH", "length_ang": 1.598, "bond_order": 0.84, "charge": -0.94, "hydrogen_bonds_accepted": 0, "angle_from_the_leaving_atom": 117}, {"atoms": "Si2–F3", "group": "F", "length_ang": 1.603, "bond_order": 0.63, "charge": -0.58, "hydrogen_bonds_accepted": 0, "angle_from_the_leaving_atom": 109}, {"atoms": "Si2–F4", "group": "F", "length_ang": 1.599, "bond_order": 0.64, "charge": -0.58, "hydrogen_bonds_accepted": 0, "angle_from_the_leaving_atom": 109}], "imaginary_modes_counted_as_real_per_cm": ["20i"]}, {"point": "saddle 1", "what": "Between the two ends of its descents, Si2–O7 forms.", "unstable_mode_per_cm": "155i", "that_mode_mostly_changes": ["Si2–O7"], "free_energy_at_25_C_kJ_per_mol": {"ωB97M-V": 27.6, "PBE0-D3(BJ)": 30.3, "r²SCAN-D4": 25.5, "LC-ωPBE-D3(BJ)": 31.2, "CCSD(T)": 34.4, "ωB97M-V in C-PCM": 27.7}, "energy_without_thermal_terms_by_ωB97M-V_kJ_per_mol": -17.2, "centre": "Si2", "centre's_charge": 2.02, "centre's_neighbours": [{"atoms": "Si2–O5", "group": "O(Si), which leaves", "length_ang": 1.614, "bond_order": 0.73, "charge": -1.02, "hydrogen_bonds_accepted": 0}, {"atoms": "Si2–O1", "group": "OH", "length_ang": 1.628, "bond_order": 0.78, "charge": -0.9, "hydrogen_bonds_accepted": 0, "angle_from_the_leaving_atom": 121}, {"atoms": "Si2–F3", "group": "F", "length_ang": 1.637, "bond_order": 0.58, "charge": -0.61, "hydrogen_bonds_accepted": 0, "angle_from_the_leaving_atom": 101}, {"atoms": "Si2–F4", "group": "F", "length_ang": 1.611, "bond_order": 0.62, "charge": -0.58, "hydrogen_bonds_accepted": 0, "angle_from_the_leaving_atom": 115}, {"atoms": "Si2–O7", "group": "OH₂", "length_ang": 2.274, "bond_order": 0.22, "charge": -0.74, "hydrogen_bonds_accepted": 0, "angle_from_the_leaving_atom": 81}], "other_imaginary_modes_counted_as_real_per_cm": ["10i"]}, {"point": "intermediate 1", "what": "an adduct", "molecules": "Si₂H₆O₃F₂ + H₂O", "free_energy_at_25_C_kJ_per_mol": {"ωB97M-V": 26.8, "PBE0-D3(BJ)": 28.7, "r²SCAN-D4": 22.9, "LC-ωPBE-D3(BJ)": 27.9, "CCSD(T)": 34.7, "ωB97M-V in C-PCM": 29.3}, "energy_without_thermal_terms_by_ωB97M-V_kJ_per_mol": -25.3, "centre": "Si2", "centre's_charge": 1.98, "centre's_neighbours": [{"atoms": "Si2–O5", "group": "O(Si), which leaves", "length_ang": 1.639, "bond_order": 0.7, "charge": -1.03, "hydrogen_bonds_accepted": 0}, {"atoms": "Si2–O1", "group": "OH", "length_ang": 1.65, "bond_order": 0.74, "charge": -0.92, "hydrogen_bonds_accepted": 0, "angle_from_the_leaving_atom": 125}, {"atoms": "Si2–F3", "group": "F", "length_ang": 1.63, "bond_order": 0.6, "charge": -0.6, "hydrogen_bonds_accepted": 0, "angle_from_the_leaving_atom": 116}, {"atoms": "Si2–F4", "group": "F", "length_ang": 1.684, "bond_order": 0.53, "charge": -0.63, "hydrogen_bonds_accepted": 0, "angle_from_the_leaving_atom": 95}, {"atoms": "Si2–O7", "group": "OH₂", "length_ang": 1.91, "bond_order": 0.38, "charge": -0.7, "hydrogen_bonds_accepted": 0, "angle_from_the_leaving_atom": 86}], "imaginary_modes_counted_as_real_per_cm": ["56i"]}, {"point": "saddle 2", "what": "Between the two ends of its descents, H16 moves from O7 to O8.", "unstable_mode_per_cm": "69i", "that_mode_mostly_changes": ["O7–H16"], "free_energy_at_25_C_kJ_per_mol": {"ωB97M-V": 63.6, "PBE0-D3(BJ)": 66.8, "r²SCAN-D4": 57.5, "LC-ωPBE-D3(BJ)": 65.5, "CCSD(T)": 76.1, "ωB97M-V in C-PCM": 79.1}, "energy_without_thermal_terms_by_ωB97M-V_kJ_per_mol": 10.7, "centre": "Si2", "centre's_charge": 1.95, "centre's_neighbours": [{"atoms": "Si2–O5", "group": "O(Si), which leaves", "length_ang": 1.656, "bond_order": 0.68, "charge": -1.03, "hydrogen_bonds_accepted": 0}, {"atoms": "Si2–O1", "group": "OH", "length_ang": 1.661, "bond_order": 0.72, "charge": -0.92, "hydrogen_bonds_accepted": 0, "angle_from_the_leaving_atom": 119}, {"atoms": "Si2–F3", "group": "F", "length_ang": 1.699, "bond_order": 0.5, "charge": -0.64, "hydrogen_bonds_accepted": 0, "angle_from_the_leaving_atom": 94}, {"atoms": "Si2–F4", "group": "F", "length_ang": 1.83, "bond_order": 0.38, "charge": -0.58, "hydrogen_bonds_accepted": 1, "angle_from_the_leaving_atom": 88}, {"atoms": "Si2–O7", "group": "OH", "length_ang": 1.668, "bond_order": 0.71, "charge": -0.92, "hydrogen_bonds_accepted": 0, "angle_from_the_leaving_atom": 118}], "other_changing_bonds": [{"atoms": "O7–H16", "length_ang": 2.49, "bond_order": 0}]}, {"point": "intermediate 2", "what": "an adduct", "molecules": "Si₂H₅O₃F₂⁻ + H₃O⁺", "free_energy_at_25_C_kJ_per_mol": {"ωB97M-V": 56.1, "PBE0-D3(BJ)": 56.7, "r²SCAN-D4": 47.2, "LC-ωPBE-D3(BJ)": 55.7, "CCSD(T)": 68.4, "ωB97M-V in C-PCM": 69.2}, "energy_without_thermal_terms_by_ωB97M-V_kJ_per_mol": 4.1, "centre": "Si2", "centre's_charge": 1.96, "centre's_neighbours": [{"atoms": "Si2–O5", "group": "O(Si), which leaves", "length_ang": 1.728, "bond_order": 0.56, "charge": -0.94, "hydrogen_bonds_accepted": 1}, {"atoms": "Si2–O1", "group": "OH", "length_ang": 1.664, "bond_order": 0.72, "charge": -0.92, "hydrogen_bonds_accepted": 0, "angle_from_the_leaving_atom": 118}, {"atoms": "Si2–F3", "group": "F", "length_ang": 1.694, "bond_order": 0.49, "charge": -0.65, "hydrogen_bonds_accepted": 0, "angle_from_the_leaving_atom": 88}, {"atoms": "Si2–F4", "group": "F", "length_ang": 1.731, "bond_order": 0.47, "charge": -0.64, "hydrogen_bonds_accepted": 0, "angle_from_the_leaving_atom": 87}, {"atoms": "Si2–O7", "group": "OH", "length_ang": 1.664, "bond_order": 0.72, "charge": -0.92, "hydrogen_bonds_accepted": 0, "angle_from_the_leaving_atom": 118}], "imaginary_modes_counted_as_real_per_cm": ["21i"]}, {"point": "saddle 3", "what": "Between the two ends of its descents, H15 moves from O8 to O5.", "unstable_mode_per_cm": "353i", "that_mode_mostly_changes": ["O5–H15", "O8–H15"], "free_energy_at_25_C_kJ_per_mol": {"ωB97M-V": 54.4, "PBE0-D3(BJ)": 54.2, "r²SCAN-D4": 44.8, "LC-ωPBE-D3(BJ)": 53.3, "CCSD(T)": 66.8, "ωB97M-V in C-PCM": 64.9}, "energy_without_thermal_terms_by_ωB97M-V_kJ_per_mol": 3.7, "note": "By ωB97M-V, with the thermal terms, it lies under a neighbouring minimum, and so is no barrier from that side.", "centre": "Si2", "centre's_charge": 1.96, "centre's_neighbours": [{"atoms": "Si2–O5", "group": "O(Si), which leaves", "length_ang": 1.743, "bond_order": 0.54, "charge": -0.91, "hydrogen_bonds_accepted": 1}, {"atoms": "Si2–O1", "group": "OH", "length_ang": 1.662, "bond_order": 0.73, "charge": -0.92, "hydrogen_bonds_accepted": 0, "angle_from_the_leaving_atom": 118}, {"atoms": "Si2–F3", "group": "F", "length_ang": 1.71, "bond_order": 0.48, "charge": -0.63, "hydrogen_bonds_accepted": 0, "angle_from_the_leaving_atom": 87}, {"atoms": "Si2–F4", "group": "F", "length_ang": 1.7, "bond_order": 0.5, "charge": -0.65, "hydrogen_bonds_accepted": 0, "angle_from_the_leaving_atom": 88}, {"atoms": "Si2–O7", "group": "OH", "length_ang": 1.662, "bond_order": 0.73, "charge": -0.92, "hydrogen_bonds_accepted": 0, "angle_from_the_leaving_atom": 118}], "other_changing_bonds": [{"atoms": "O5–H15", "length_ang": 1.224, "bond_order": 0.39}, {"atoms": "O8–H15", "length_ang": 1.193, "bond_order": 0.43}]}, {"point": "intermediate 3", "what": "an adduct", "molecules": "Si₂H₆O₃F₂ + H₂O", "free_energy_at_25_C_kJ_per_mol": {"ωB97M-V": 41.4, "PBE0-D3(BJ)": 43.7, "r²SCAN-D4": 38.4, "LC-ωPBE-D3(BJ)": 42.1, "CCSD(T)": 50.3, "ωB97M-V in C-PCM": 42.2}, "energy_without_thermal_terms_by_ωB97M-V_kJ_per_mol": -10.2, "centre": "Si2", "centre's_charge": 1.98, "centre's_neighbours": [{"atoms": "Si2–O5", "group": "OH(Si), which leaves", "length_ang": 1.897, "bond_order": 0.38, "charge": -0.84, "hydrogen_bonds_accepted": 0}, {"atoms": "Si2–O1", "group": "OH", "length_ang": 1.653, "bond_order": 0.71, "charge": -0.9, "hydrogen_bonds_accepted": 0, "angle_from_the_leaving_atom": 84}, {"atoms": "Si2–F3", "group": "F", "length_ang": 1.682, "bond_order": 0.54, "charge": -0.63, "hydrogen_bonds_accepted": 0, "angle_from_the_leaving_atom": 178}, {"atoms": "Si2–F4", "group": "F", "length_ang": 1.63, "bond_order": 0.59, "charge": -0.6, "hydrogen_bonds_accepted": 0, "angle_from_the_leaving_atom": 87}, {"atoms": "Si2–O8", "group": "OH", "length_ang": 1.652, "bond_order": 0.73, "charge": -0.92, "hydrogen_bonds_accepted": 0, "angle_from_the_leaving_atom": 87}]}, {"point": "saddle 4", "what": "Between the two ends of its descents, Si2–O5 breaks.", "unstable_mode_per_cm": "101i", "that_mode_mostly_changes": ["Si2–O5"], "free_energy_at_25_C_kJ_per_mol": {"ωB97M-V": 38.6, "PBE0-D3(BJ)": 41.6, "r²SCAN-D4": 36.2, "LC-ωPBE-D3(BJ)": 42.7, "CCSD(T)": 46.4, "ωB97M-V in C-PCM": 37.7}, "energy_without_thermal_terms_by_ωB97M-V_kJ_per_mol": -4.7, "note": "By ωB97M-V, with the thermal terms, it lies under a neighbouring minimum, and so is no barrier from that side.", "centre": "Si2", "centre's_charge": 2.02, "centre's_neighbours": [{"atoms": "Si2–O5", "group": "OH(Si), which leaves", "length_ang": 2.296, "bond_order": 0.2, "charge": -0.88, "hydrogen_bonds_accepted": 0}, {"atoms": "Si2–O1", "group": "OH", "length_ang": 1.627, "bond_order": 0.77, "charge": -0.91, "hydrogen_bonds_accepted": 0, "angle_from_the_leaving_atom": 83}, {"atoms": "Si2–F3", "group": "F", "length_ang": 1.608, "bond_order": 0.62, "charge": -0.58, "hydrogen_bonds_accepted": 0, "angle_from_the_leaving_atom": 81}, {"atoms": "Si2–F4", "group": "F", "length_ang": 1.631, "bond_order": 0.59, "charge": -0.61, "hydrogen_bonds_accepted": 0, "angle_from_the_leaving_atom": 179}, {"atoms": "Si2–O8", "group": "OH", "length_ang": 1.631, "bond_order": 0.75, "charge": -0.9, "hydrogen_bonds_accepted": 0, "angle_from_the_leaving_atom": 79}]}, {"point": "the products' complex", "molecules": "SiH₂O₂F₂ + SiH₄O + H₂O", "free_energy_at_25_C_kJ_per_mol": {"ωB97M-V": 20.9, "PBE0-D3(BJ)": 14.8, "r²SCAN-D4": 13.2, "LC-ωPBE-D3(BJ)": 22.8, "CCSD(T)": 23.7, "ωB97M-V in C-PCM": 21.8}, "energy_without_thermal_terms_by_ωB97M-V_kJ_per_mol": -24.7, "centre": "Si2", "centre's_charge": 2.07, "centre's_neighbours": [{"atoms": "Si2–O5", "group": "OH(Si), which leaves", "length_ang": 3.66, "bond_order": 0, "charge": -0.89, "hydrogen_bonds_accepted": 1}, {"atoms": "Si2–O1", "group": "OH", "length_ang": 1.604, "bond_order": 0.81, "charge": -0.94, "hydrogen_bonds_accepted": 0}, {"atoms": "Si2–F3", "group": "F", "length_ang": 1.605, "bond_order": 0.62, "charge": -0.59, "hydrogen_bonds_accepted": 0}, {"atoms": "Si2–F4", "group": "F", "length_ang": 1.602, "bond_order": 0.63, "charge": -0.59, "hydrogen_bonds_accepted": 0}, {"atoms": "Si2–O7", "group": "OH", "length_ang": 1.603, "bond_order": 0.82, "charge": -0.94, "hydrogen_bonds_accepted": 0}]}], "barrier": {"at_25_C_kJ_per_mol": {"ωB97M-V": 63.6, "PBE0-D3(BJ)": 66.8, "r²SCAN-D4": 57.5, "LC-ωPBE-D3(BJ)": 65.5, "CCSD(T)": 76.1, "ωB97M-V in C-PCM": 79.1}, "range_over_the_methods_kJ_per_mol": 21.6, "that_range_as_percent_of_ωB97M-V's_barrier": 34, "by_ωB97M-V_it_runs": "from the separate reactants to saddle 2", "its_parts_by_ωB97M-V_kJ_per_mol": {"energy_in_a_vacuum": 81.5, "the_continuum": -70.7, "zero_point_energy": 11.4, "thermal_enthalpy": -5.6, "minus_T_times_entropy": 47.0}, "the_same_rise_by_the_structures'_B3LYP-D4_kJ_per_mol": 70.8}, "rates": [{"celsius": 25, "barrier_by_ωB97M-V_kJ_per_mol": 63.6, "log10_of_the_rate_per_second_in_pure_water": {"ωB97M-V": 1.7, "PBE0-D3(BJ)": 1.1, "r²SCAN-D4": 2.7, "LC-ωPBE-D3(BJ)": 1.3, "CCSD(T)": -0.5, "ωB97M-V in C-PCM": -1.1}}, {"celsius": 80, "barrier_by_ωB97M-V_kJ_per_mol": 72.1, "log10_of_the_rate_per_second_in_pure_water": {"ωB97M-V": 2.2, "PBE0-D3(BJ)": 1.7, "r²SCAN-D4": 3.1, "LC-ωPBE-D3(BJ)": 1.9, "CCSD(T)": 0.3, "ωB97M-V in C-PCM": -0.1}}, {"celsius": 160, "barrier_by_ωB97M-V_kJ_per_mol": 84.6, "log10_of_the_rate_per_second_in_pure_water": {"ωB97M-V": 2.8, "PBE0-D3(BJ)": 2.4, "r²SCAN-D4": 3.5, "LC-ωPBE-D3(BJ)": 2.5, "CCSD(T)": 1.2, "ωB97M-V in C-PCM": 0.9}}], "another_path": {"mechanism": "associative: the centre takes a new group, and the bond breaks afterwards", "points": ["the reactants' complex", "saddle 1", "intermediate 1", {"point": "saddle 5", "what": "Between the two ends of its descents, H14 moves from O7 to O8 and H16 moves from O8 to O5.", "unstable_mode_per_cm": "174i", "that_mode_mostly_changes": ["O5–H16", "O7–H14"], "free_energy_at_25_C_kJ_per_mol": {"ωB97M-V": 67.0, "PBE0-D3(BJ)": 65.3, "r²SCAN-D4": 56.2, "LC-ωPBE-D3(BJ)": 66.2, "CCSD(T)": 78.6, "ωB97M-V in C-PCM": 73.5}, "energy_without_thermal_terms_by_ωB97M-V_kJ_per_mol": 13.0, "centre": "Si2", "centre's_charge": 1.97, "centre's_neighbours": [{"atoms": "Si2–O5", "group": "O(Si), which leaves", "length_ang": 1.745, "bond_order": 0.55, "charge": -1.03, "hydrogen_bonds_accepted": 1}, {"atoms": "Si2–O1", "group": "OH", "length_ang": 1.665, "bond_order": 0.72, "charge": -0.91, "hydrogen_bonds_accepted": 0, "angle_from_the_leaving_atom": 91}, {"atoms": "Si2–F3", "group": "F", "length_ang": 1.643, "bond_order": 0.58, "charge": -0.6, "hydrogen_bonds_accepted": 0, "angle_from_the_leaving_atom": 92}, {"atoms": "Si2–F4", "group": "F", "length_ang": 1.714, "bond_order": 0.51, "charge": -0.65, "hydrogen_bonds_accepted": 0, "angle_from_the_leaving_atom": 176}, {"atoms": "Si2–O7", "group": "OH", "length_ang": 1.71, "bond_order": 0.61, "charge": -0.81, "hydrogen_bonds_accepted": 1, "angle_from_the_leaving_atom": 88}], "other_changing_bonds": [{"atoms": "O5–H16", "length_ang": 1.779, "bond_order": 0.09}, {"atoms": "O7–H14", "length_ang": 1.335, "bond_order": 0.3}, {"atoms": "O8–H14", "length_ang": 1.107, "bond_order": 0.52}]}, "intermediate 3", "saddle 4", "the products' complex"], "barrier_at_25_C_kJ_per_mol": {"ωB97M-V": 67.0, "PBE0-D3(BJ)": 65.3, "r²SCAN-D4": 56.2, "LC-ωPBE-D3(BJ)": 66.2, "CCSD(T)": 78.6, "ωB97M-V in C-PCM": 73.5}}, "net_reaction": {"about": "That bond's reaction with the neutral reagent, between separate molecules in the continuum with no explicit water, each at 1 mol/L but for water, which is pure. Against eight measured equilibria, ωB97M-V's net reactions are 28 kJ/mol (109%) too favourable for the four in which HF replaces a borate's OH, and 6 (47%) off on average for the rest.", "smiles": "O + O[Si](F)(F)O[SiH3] >> O[SiH3] + O[Si](O)(F)F", "free_energy_at_25_C_kJ_per_mol": {"ωB97M-V": 1.2, "PBE0-D3(BJ)": 1.5, "r²SCAN-D4": 0.1, "LC-ωPBE-D3(BJ)": 3.1, "CCSD(T)": 3.9, "ωB97M-V in C-PCM": 1.9}, "energy_without_thermal_terms_by_ωB97M-V_kJ_per_mol": 16.8}, "starts_in_the_search": 12624, "series": ["Si–OSiH₃, with OH or F on the centre, in which what changes is the number of F groups on the centre", "Si(OH)F₂–OSiH₃ with each etchant"], "structures_ang": {"the separate cluster": ["O -1.799 0.250 1.042", "Si -0.204 0.268 1.256", "F 0.288 1.692 1.790", "F 0.234 -0.749 2.408", "O 0.548 -0.094 -0.092", "Si 0.784 -0.392 -1.704", "H -2.414 0.453 1.764", "H -0.520 -0.711 -2.328", "H 1.712 -1.537 -1.819", "H 1.371 0.819 -2.318"], "the reactants' complex": ["O -1.443 0.434 1.650", "Si -1.255 1.477 0.453", "F -0.112 2.549 0.787", "F -2.588 2.357 0.376", "O -0.968 0.861 -0.990", "Si -0.371 -0.234 -2.076", "O 0.210 -1.577 1.779", "O 1.998 -0.142 0.312", "H -0.842 -0.376 1.726", "H 0.905 0.274 -2.624", "H -0.174 -1.541 -1.413", "H -1.371 -0.361 -3.159", "H -0.108 -2.335 1.266", "H 0.939 -1.181 1.237", "H 2.650 -0.623 -0.223", "H 2.531 0.418 0.899"], "saddle 1": ["O -1.595 0.446 2.226", "Si -1.049 -0.513 1.029", "F -2.465 -1.273 0.718", "F -0.217 -1.825 1.453", "O -0.692 0.081 -0.428", "Si -1.087 0.109 -2.031", "O 0.929 0.487 1.535", "O 2.668 0.311 -0.533", "H -0.966 1.081 2.600", "H -0.011 0.840 -2.737", "H -1.184 -1.276 -2.550", "H -2.381 0.806 -2.215", "H 1.390 0.114 2.304", "H 1.570 0.411 0.778", "H 2.751 -0.602 -0.850", "H 2.338 0.804 -1.301"], "intermediate 1": ["O -2.110 -0.047 1.570", "Si -0.674 -0.488 0.886", "F -0.499 -2.033 0.395", "F 0.087 -0.804 2.355", "O 0.465 0.564 0.356", "Si 1.908 1.169 0.881", "O -1.559 -0.149 -0.772", "O -0.099 -0.432 -2.902", "H -2.132 -0.115 2.536", "H 2.410 2.070 -0.182", "H 1.726 1.936 2.136", "H 2.883 0.075 1.104", "H -2.400 -0.614 -0.918", "H -0.994 -0.265 -1.607", "H 0.492 0.329 -3.018", "H 0.495 -1.196 -2.821"], "saddle 2": ["O -1.764 1.716 -0.094", "Si -0.495 0.674 -0.346", "F 0.278 1.813 -1.343", "F -1.370 -0.559 0.685", "O 0.739 0.631 0.759", "Si 2.204 1.368 0.898", "O -0.525 -0.494 -1.536", "O -1.361 -2.874 -0.022", "H -2.468 1.367 0.471", "H 3.078 1.050 -0.258", "H 2.835 0.852 2.136", "H 2.058 2.841 1.007", "H -1.360 -1.873 0.322", "H -0.110 -0.216 -2.365", "H -0.824 -3.426 0.581", "H -0.914 -2.868 -0.893"], "intermediate 2": ["O -0.387 -0.612 2.458", "Si -0.438 0.397 1.135", "F 1.141 0.915 1.464", "F -2.011 -0.175 0.693", "O 0.126 -0.213 -0.380", "Si -0.760 -1.058 -1.544", "O -0.975 1.970 1.207", "O 2.498 0.208 -0.771", "H -1.191 -1.134 2.587", "H -1.291 -2.316 -0.984", "H -1.834 -0.214 -2.105", "H 0.241 -1.358 -2.594", "H 2.635 0.758 -1.566", "H -1.921 2.070 1.029", "H 1.407 0.013 -0.630", "H 2.762 0.749 0.000"], "saddle 3": ["O -1.266 2.019 1.013", "Si -0.559 0.516 1.061", "F -2.069 -0.197 0.692", "F 0.997 1.162 1.290", "O 0.026 -0.176 -0.427", "Si -0.866 -1.093 -1.547", "O -0.398 -0.373 2.457", "O 2.356 0.238 -0.919", "H -0.649 2.750 1.164", "H -1.345 -2.342 -0.926", "H -1.967 -0.288 -2.107", "H 0.131 -1.398 -2.598", "H 2.706 0.696 -0.131", "H -1.160 -0.934 2.659", "H 1.209 0.014 -0.681", "H 2.855 -0.595 -1.000"], "intermediate 3": ["O -0.916 -0.890 1.751", "Si -1.267 -0.812 0.137", "F -2.629 -1.793 0.246", "F -2.138 0.458 -0.397", "O 0.254 0.320 0.070", "Si 1.223 0.846 1.362", "O 0.837 1.110 -2.282", "O -0.523 -1.712 -1.031", "H -1.519 -1.415 2.297", "H 0.408 1.611 2.324", "H 2.217 1.730 0.713", "H 1.896 -0.304 1.993", "H 1.591 0.621 -2.652", "H 0.509 0.647 -0.872", "H 1.105 2.043 -2.307", "H -1.048 -2.461 -1.353"], "saddle 4": ["O -0.239 2.137 -0.973", "Si 0.677 1.701 0.300", "F 2.004 0.864 -0.056", "F 1.382 3.145 0.582", "O -0.273 -0.350 -0.102", "Si -1.229 -1.200 0.972", "O 0.861 -1.594 -2.125", "O 0.024 1.368 1.757", "H -0.820 1.450 -1.334", "H -2.394 -0.366 1.334", "H -1.684 -2.429 0.278", "H -0.470 -1.580 2.185", "H 1.636 -2.108 -1.845", "H 0.274 -2.243 -2.546", "H 0.101 2.054 2.439", "H 0.150 -0.850 -0.864"], "the products' complex": ["O -2.345 0.222 -0.417", "Si -1.803 -0.760 -1.564", "F -1.760 0.054 -2.946", "F -2.894 -1.894 -1.864", "O 1.222 -0.355 0.457", "Si 2.660 0.430 0.168", "O -0.402 -1.491 -1.291", "O -0.885 0.679 1.792", "H -1.840 0.387 0.424", "H 2.422 1.759 -0.448", "H 3.412 -0.439 -0.764", "H 3.416 0.608 1.432", "H 0.263 -1.090 -0.661", "H 0.541 0.065 1.044", "H -1.161 0.209 2.595", "H -0.844 1.617 2.043"], "saddle 5": ["O 0.728 1.584 -1.200", "Si 1.144 0.493 -0.014", "F 1.386 1.058 1.510", "F 2.814 0.709 -0.334", "O -0.535 0.154 0.317", "Si -1.817 1.184 0.412", "O 1.376 -1.182 -0.267", "O -0.573 -2.461 0.313", "H 1.481 2.019 -1.626", "H -1.432 2.472 1.040", "H -2.398 1.457 -0.926", "H -2.853 0.526 1.248", "H 2.278 -1.490 -0.448", "H 0.408 -2.065 -0.010", "H -1.015 -2.898 -0.439", "H -0.992 -1.561 0.425"]}, "run_times": ["search by a learned potential (OrbMol-v2) plus a model of solvation (16 atoms): 1,087 s on 16 vCPUs (AMD EPYC).", "convergence of saddles, with the descents to their ends, by B3LYP-D4 in C-PCM water, in PySCF, 5 runs (16 atoms): 383 to 652 s each on 4 vCPUs (AMD EPYC).", "relaxation of the lowest candidates by B3LYP-D4 in C-PCM water, in PySCF, 10 runs (3 to 16 atoms): 16 to 625 s each on 4 vCPUs (AMD EPYC).", "vibrations by B3LYP-D4 in C-PCM water, in PySCF, 10 runs (16 atoms): 132 to 311 s each on 16 vCPUs (AMD EPYC, Intel Xeon).", "search by a learned potential (OrbMol-v2) plus a model of solvation, 5 runs (3 to 10 atoms): 10 to 237 s each on 4 vCPUs (AMD EPYC, Intel Xeon).", "vibrations by B3LYP-D4 in C-PCM water, in PySCF, 5 runs (3 to 10 atoms): 7 to 150 s each on 4 vCPUs (AMD EPYC, Intel Xeon).", "def2-TZVPD single points in PySCF, in four functionals in SMD water, and in ωB97M-V also in C-PCM and a vacuum, 15 runs (3 to 16 atoms): 18 to 322 s each on 4 vCPUs (AMD EPYC, Intel Xeon)."]}